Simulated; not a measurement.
{"material": "amorphous SiO₂/largely crystalline HfO₂ with an oxide layer of 75% Mg and 25% La", "family": "dipole layers between amorphous silica and largely crystalline hafnia", "design": {"dopant": "La", "codopant": "Mg", "share": 75}, "added_cations_1e14_per_cm2": {"La": 1.81, "Mg": 5.44}, "method": "Learned potentials made this structure. NEP89 quenched the two films, and PET-MAD relaxed them, and then, with every mass set to 25 u, melted the middle of the stack at 5000 K, held it at 3200 K for 4.5 ps, cooled it to 1400 K in 9 ps and then to 100 K, and relaxed it. r²SCAN at 500 eV (PAW, Γ point, dipole correction) then relaxed it for up to 12 steps, towards 0.12 eV/Å. Atoms tagged 0 stayed where the potentials put them, and those tagged 2 moved as one body. The undoped stacks' and crystalline oxides' values were calculated beforehand in the DFT code, with the same PAW files. A threshold shift is the vacuum step of a blank, which is the same stack with a layer of HfO₂, less this stack's.", "check_against_measurements": "This method missed its check: for six elements, differences between mean shifts were 0.32 V off, where 0.25 was allowed and predicting no change gives 0.44. That supports a large change's direction, and not its size. The other quantities are unchecked.", "limits": "There is no silicon channel, gate metal or fixed charge, and the layer was put at the interface by hand. The potentials have no explicit long-range electrostatics. PET-MAD's energies favour large dipoles more than r²SCAN's do, so it probably exaggerates differences between layers. The slab's free faces can set its gap. The melt's height is fixed by an assumed volume for each oxide, which the added thickness mostly repeats.", "note": "This is one small glass. Its step scatters from glass to glass by 0.6 to 1.2 V, depending on the layer, so only the mean of many is a prediction. A state's shares are as the DFT code divides it among the atoms, and another division would give other shares.", "zero_of_the_shifts": "The blank only adds HfO₂ to HfO₂, which should shift nothing, yet its vacuum step lies 0.26 ± 0.05 V from that of the stack with no layer, for an unknown cause. So the zero of these shifts is unsure by about that much, and those from the blank were mostly more negative than the measured ones.", "threshold_shift_of_all_cells_V": {"mean": -0.414, "standard_error": 0.083, "cells": 127, "mean_from_the_stack_with_no_layer": -0.152}, "r2SCAN": {"vacuum_step_hafnia_less_silica_eV": 0.466, "slab_gap_eV": 3.61, "highest_filled_state_shares": {"O": 0.95, "Si": 0.0, "Hf": 0.04, "La": 0.0, "Mg": 0.0}, "lowest_empty_state_shares": {"O": 0.63, "Si": 0.33, "Hf": 0.0, "La": 0.03, "Mg": 0.01}, "threshold_shift_V": -2.106, "largest_force_left_eV_per_angstrom": 0.457, "dopants": {"La": {"effective_coordination_number": 4.0, "oxygen_bond_angstrom": 2.313, "share_of_its_oxygens_on_Si": 0.78, "share_of_its_oxygens_on_Hf": 0.33}, "Mg": {"effective_coordination_number": 4.17, "oxygen_bond_angstrom": 2.043, "share_of_its_oxygens_on_Si": 0.33, "share_of_its_oxygens_on_Hf": 0.62}}, "Si_O_Si_bridges": 43, "oxygens_on_one_Si": 10, "O_O_bonds": 0}, "HSE06_on_that_structure": {"vacuum_step_hafnia_less_silica_eV": 0.429, "slab_gap_eV": 4.6}, "structure_from_the_learned_potentials": {"cell_angstrom": [10.5, 10.5, 28.0], "elements": "O O Si O Si O Si O O O O Si O Si O O Si O O O O O O Si O O O O Si O O O Si Si Si O O Si O O Si O Si O O Si Si O O Si O Si Si O Si Si O O O O O O O O O O O Si O O Si Si O O Hf Hf O O O Hf Hf O O O O Hf Hf O Hf O Hf Hf O O O O O O O Hf Hf O O O O O O O O O Hf Hf O O O Hf Hf O O Hf O Hf O O O O Hf O Hf Hf O Hf Hf O O O O O Hf O Hf O O O La O Mg Mg O O La O O Mg Mg O Mg O Mg O O", "tags": "00001100111011010101000000110000100001011011001110101111010001100100101011122122111212212221211121221111211112211212122221222111222112221212122111111111111111111", "positions_angstrom": [[2.664, 7.051, 7.231], [5.564, 3.476, 7.702], [6.219, 0.589, 6.732], [2.446, 10.055, 8.642], [5.507, 4.132, 11.358], [7.194, 9.951, 9.994], [6.163, 3.412, 6.202], [1.375, 8.033, 5.198], [6.868, 10.367, 12.711], [6.882, 6.678, 9.848], [9.331, 8.242, 11.806], [8.824, 4.387, 7.02], [5.249, 5.726, 11.547], [8.181, 2.916, 11.42], [7.292, 1.156, 7.844], [0.973, 6.733, 11.154], [5.41, 6.345, 5.708], [4.173, 7.098, 9.573], [6.736, 7.254, 5.399], [1.763, 4.3, 11.584], [0.376, 8.959, 7.45], [8.032, 5.595, 7.7], [9.531, 3.603, 8.26], [0.558, 3.048, 8.282], [3.46, 4.846, 8.281], [6.916, 9.828, 5.998], [7.936, 2.598, 13.004], [8.149, 1.756, 10.345], [0.179, 8.973, 5.851], [4.008, 6.889, 5.014], [3.392, 2.081, 8.302], [5.607, 4.732, 5.384], [1.403, 5.739, 12.369], [7.649, 8.38, 6.19], [3.836, 6.4, 8.158], [9.908, 4.815, 5.879], [5.872, 1.86, 5.735], [0.64, 3.175, 11.341], [5.21, 6.528, 7.307], [0.759, 9.011, 10.103], [8.071, 3.311, 14.566], [7.77, 8.082, 7.8], [5.451, 7.021, 10.573], [9.457, 6.979, 9.548], [9.162, 8.438, 5.552], [3.307, 0.58, 7.68], [8.054, 6.833, 8.746], [0.872, 1.992, 12.429], [0.038, 5.422, 13.217], [0.934, 4.253, 5.774], [2.516, 6.058, 13.425], [4.21, 3.451, 8.566], [8.091, 0.568, 9.217], [9.602, 3.706, 11.322], [0.68, 9.857, 8.75], [6.158, 9.939, 11.311], [0.987, 2.714, 5.152], [4.598, 3.475, 10.154], [1.383, 4.032, 7.303], [1.86, 5.415, 5.14], [4.829, 0.07, 7.428], [0.998, 2.711, 9.797], [9.653, 0.098, 8.984], [2.594, 0.757, 6.225], [7.766, 3.491, 6.22], [7.122, 4.088, 11.014], [0.278, 0.039, 5.345], [2.464, 6.873, 5.611], [5.69, 8.348, 11.424], [0.528, 1.597, 7.534], [10.369, 7.809, 10.672], [1.073, 1.298, 6.004], [2.206, 8.587, 17.257], [4.053, 1.35, 14.071], [8.603, 4.968, 18.822], [2.465, 8.648, 22.565], [0.995, 8.651, 21.172], [4.59, 3.439, 19.339], [8.966, 8.659, 20.964], [2.467, 1.646, 22.564], [8.766, 8.609, 18.764], [10.151, 10.387, 19.347], [8.049, 4.926, 14.43], [1.32, 10.399, 22.986], [1.595, 0.588, 15.708], [2.466, 5.144, 22.562], [10.383, 3.397, 21.449], [2.454, 6.967, 19.139], [7.72, 5.15, 22.549], [3.764, 6.897, 22.935], [5.129, 6.898, 21.459], [3.591, 8.673, 18.799], [3.763, 10.397, 22.94], [7.852, 7.878, 16.935], [5.121, 8.602, 17.408], [8.265, 7.516, 14.156], [8.966, 1.648, 20.967], [10.183, 1.56, 17.327], [0.998, 5.147, 21.166], [5.127, 10.398, 21.462], [3.594, 5.241, 18.827], [6.782, 2.698, 15.304], [4.935, 10.396, 19.36], [0.3, 6.673, 15.75], [3.712, 8.652, 20.979], [4.895, 5.246, 17.323], [10.134, 6.914, 19.248], [10.128, 3.395, 19.288], [4.877, 1.579, 17.155], [6.242, 8.649, 21.166], [5.13, 3.397, 21.459], [8.776, 6.454, 15.769], [9.858, 5.031, 17.277], [6.244, 1.646, 21.172], [9.508, 2.898, 15.137], [10.385, 6.898, 21.448], [3.783, 1.6, 18.88], [9.017, 6.902, 22.917], [6.574, 10.396, 22.984], [7.719, 8.65, 22.551], [8.97, 5.15, 20.964], [6.175, 6.853, 17.727], [1.319, 3.398, 22.986], [9.015, 10.401, 22.927], [3.716, 1.645, 20.978], [2.293, 2.357, 17.818], [0.312, 1.524, 14.454], [2.454, 10.451, 18.903], [7.721, 1.647, 22.555], [10.381, 10.401, 21.452], [3.764, 3.394, 22.935], [8.869, 1.575, 18.86], [0.99, 10.328, 17.527], [6.244, 5.15, 21.165], [6.574, 3.402, 22.98], [1.322, 6.896, 22.98], [4.893, 6.874, 19.354], [9.014, 3.4, 22.92], [0.971, 6.986, 17.683], [3.716, 5.144, 20.979], [0.693, 3.421, 17.22], [0.998, 1.649, 21.17], [6.576, 6.9, 22.979], [7.728, 10.428, 18.4], [3.429, 1.691, 12.036], [5.225, 3.177, 12.584], [5.938, 10.395, 17.644], [1.418, 5.319, 14.856], [10.226, 8.754, 17.402], [4.878, 0.356, 11.034], [8.46, 6.09, 12.429], [7.411, 5.329, 17.03], [7.569, 6.828, 19.207], [6.141, 3.517, 17.119], [6.015, 1.63, 13.746], [9.633, 0.124, 14.131], [8.521, 9.318, 13.337], [1.574, 3.336, 15.375], [3.214, 1.822, 15.808], [1.955, 5.07, 17.585], [7.591, 3.158, 18.543]]}, "structure_after_r2SCAN": {"cell_angstrom": [10.5, 10.5, 28.0], "elements": "O O Si O Si O Si O O O O Si O Si O O Si O O O O O O Si O O O O Si O O O Si Si Si O O Si O O Si O Si O O Si Si O O Si O Si Si O Si Si O O O O O O O O O O O Si O O Si Si O O Hf Hf O O O Hf Hf O O O O Hf Hf O Hf O Hf Hf O O O O O O O Hf Hf O O O O O O O O O Hf Hf O O O Hf Hf O O Hf O Hf O O O O Hf O Hf Hf O Hf Hf O O O O O Hf O Hf O O O La O Mg Mg O O La O O Mg Mg O Mg O Mg O O", "tags": "00001100111011010101000000110000100001011011001110101111010001100100101011122122111212212221211121221111211112211212122221222111222112221212122111111111111111111", "positions_angstrom": [[2.664, 7.051, 7.231], [5.564, 3.476, 7.702], [6.219, 0.589, 6.732], [2.446, 10.055, 8.642], [5.478, 4.089, 11.368], [7.192, 9.891, 9.936], [6.163, 3.412, 6.202], [1.375, 8.033, 5.198], [6.784, 10.361, 12.619], [6.871, 6.641, 9.836], [9.31, 8.236, 11.791], [8.824, 4.387, 7.02], [5.236, 5.69, 11.546], [8.163, 2.879, 11.369], [7.292, 1.156, 7.844], [0.975, 6.727, 11.225], [5.41, 6.345, 5.708], [4.166, 7.084, 9.573], [6.736, 7.254, 5.399], [1.76, 4.271, 11.516], [0.376, 8.959, 7.45], [8.032, 5.595, 7.7], [9.531, 3.603, 8.26], [0.558, 3.048, 8.282], [3.46, 4.846, 8.281], [6.916, 9.828, 5.998], [7.965, 2.536, 12.937], [8.112, 1.706, 10.317], [0.179, 8.973, 5.851], [4.008, 6.889, 5.014], [3.392, 2.081, 8.302], [5.607, 4.732, 5.384], [1.354, 5.645, 12.398], [7.649, 8.38, 6.19], [3.836, 6.4, 8.158], [9.908, 4.815, 5.879], [5.872, 1.86, 5.735], [0.599, 3.172, 11.315], [5.21, 6.528, 7.307], [0.763, 8.975, 10.098], [7.944, 3.239, 14.499], [7.77, 8.082, 7.8], [5.441, 6.985, 10.574], [9.462, 6.952, 9.557], [9.162, 8.438, 5.552], [3.307, 0.58, 7.68], [8.058, 6.83, 8.751], [0.781, 1.973, 12.394], [-0.048, 5.223, 13.092], [0.934, 4.253, 5.774], [2.431, 5.918, 13.499], [4.21, 3.451, 8.566], [8.088, 0.53, 9.199], [9.563, 3.678, 11.18], [0.682, 9.836, 8.758], [6.112, 9.914, 11.216], [0.987, 2.714, 5.152], [4.578, 3.463, 10.144], [1.383, 4.032, 7.303], [1.86, 5.415, 5.14], [4.829, 0.07, 7.428], [1.0, 2.67, 9.783], [9.659, 0.082, 8.981], [2.594, 0.757, 6.225], [7.766, 3.491, 6.22], [7.079, 4.035, 10.984], [0.278, 0.039, 5.345], [2.464, 6.873, 5.611], [5.673, 8.323, 11.395], [0.528, 1.597, 7.534], [10.377, 7.783, 10.703], [1.073, 1.298, 6.004], [1.801, 8.347, 17.101], [3.951, 1.145, 13.833], [8.22, 4.782, 18.657], [2.062, 8.409, 22.358], [0.592, 8.412, 20.965], [4.444, 3.206, 19.151], [8.563, 8.42, 20.758], [2.064, 1.407, 22.358], [8.347, 8.404, 18.582], [9.771, 10.118, 19.111], [7.863, 4.843, 14.295], [0.916, 10.16, 22.779], [1.414, 0.392, 15.587], [2.063, 4.905, 22.356], [9.98, 3.158, 21.243], [2.046, 6.652, 18.935], [7.317, 4.911, 22.342], [3.361, 6.658, 22.728], [4.726, 6.66, 21.253], [3.191, 8.423, 18.61], [3.36, 10.158, 22.733], [7.376, 7.738, 16.78], [4.695, 8.373, 17.228], [8.022, 7.449, 14.015], [8.563, 1.41, 20.76], [9.99, 1.379, 17.171], [0.595, 4.908, 20.96], [4.724, 10.159, 21.255], [3.154, 4.882, 18.565], [6.658, 2.554, 15.18], [4.517, 10.183, 19.155], [-0.053, 6.506, 15.521], [3.309, 8.413, 20.772], [4.525, 4.97, 17.121], [9.711, 6.718, 19.079], [9.746, 3.191, 19.086], [4.446, 1.394, 16.932], [5.838, 8.411, 20.959], [4.727, 3.158, 21.252], [8.457, 6.4, 15.652], [9.588, 4.932, 17.199], [5.841, 1.408, 20.966], [9.388, 2.892, 15.121], [9.982, 6.66, 21.241], [3.418, 1.459, 18.715], [8.614, 6.663, 22.711], [6.17, 10.157, 22.777], [7.316, 8.411, 22.344], [8.566, 4.912, 20.758], [5.754, 6.618, 17.546], [0.916, 3.16, 22.779], [8.612, 10.162, 22.721], [3.312, 1.406, 20.772], [1.992, 2.872, 18.264], [0.157, 1.46, 14.402], [2.068, 10.373, 18.537], [7.318, 1.408, 22.348], [9.978, 10.162, 21.245], [3.361, 3.155, 22.728], [8.548, 1.359, 18.654], [0.585, 10.035, 17.274], [5.841, 4.911, 20.958], [6.171, 3.163, 22.774], [0.919, 6.657, 22.774], [4.468, 6.621, 19.137], [8.611, 3.161, 22.714], [0.563, 6.758, 17.515], [3.312, 4.906, 20.772], [0.367, 3.306, 17.136], [0.594, 1.411, 20.963], [6.172, 6.661, 22.772], [7.35, 10.262, 18.182], [3.353, 1.637, 11.856], [5.179, 3.103, 12.558], [5.538, 10.165, 17.466], [1.393, 5.179, 14.974], [9.77, 8.473, 17.152], [4.846, 0.315, 10.851], [8.438, 6.03, 12.338], [7.091, 5.152, 16.855], [7.147, 6.617, 19.028], [5.81, 3.324, 16.969], [5.909, 1.482, 13.649], [9.429, 0.085, 14.125], [8.386, 9.261, 13.282], [1.469, 3.01, 15.351], [3.036, 1.566, 15.504], [1.671, 5.054, 17.038], [7.288, 2.931, 18.301]]}, "run_times": ["melt and quench of 2 cells with the learned potential PET-MAD, 64 runs (161 atoms): 1,964 to 5,217 s each on 4 vCPUs (AMD EPYC, Intel Xeon).", "r²SCAN relaxation, 127 runs (161 atoms): 102 to 968 s each on 16 vCPUs (AMD EPYC, Intel Xeon).", "HSE06 single point, 4 runs (161 atoms): 380 to 702 s each on 16 vCPUs (AMD EPYC, Intel Xeon)."]}